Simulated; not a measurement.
{"formula": "MnFe3", "space_group": "Imm2", "property": "plasma frequency and Fermi velocity", "method": {"name": "r²SCAN", "program": "The DFT code and BoltzTraP2 26.3.1", "known_error": "In our tests on 28 metals, its plasma frequencies missed the measured ones by 13% in the median and were mostly too high, most of all in the magnets Fe and FeSn, at 1.7 and 2.6 times the measured."}, "notes": ["BoltzTraP2 interpolated the bands from 639 irreducible k-points. The sums over the Fermi surface are at 300 K, without spin–orbit coupling. The plasma frequency is Drude's, unscreened. All electrons are taken to have one mean free path λ, which isn't calculated. Correlations that make electrons heavier are left out.", "These are the figures of the magnetic order that is given, and can change much with that order.", "The remaining notes are on the crystal's structure and ground state.", "r²SCAN puts the magnetic metals Cr, Fe and Co too low in energy beside many of their compounds, so one that has been made can seem unstable, most of all where that element is among its competing phases.", "r²SCAN can give a metal moments that are too large, or that the real one lacks, and can choose the wrong order."], "caution": "The crystal's structure or ground state is in some doubt; see the notes after the results.", "structure": {"cell": {"a": 2.493, "b": 8.618, "c": 4.78}, "sites": [["Mn", "2a", 0, 0, 0], ["Fe", "2b", 0, 0.5, -0.0113], ["Fe", "4d", 0, 0.2489, 0.7126]], "relaxed_in": "r²SCAN", "starting_structure": "a calculated one from the Alexandria database"}, "values": {"plasma_frequency_eV": 6.12, "rms_fermi_velocity_1e5_m_per_s": 5.46, "resistivity_times_mean_free_path_1e-16_ohm_m2": 9.33, "lowest_plasma_frequency_eV": 5.93, "highest_plasma_frequency_eV": 6.39, "resistivity_times_mean_free_path_along_best_axis_1e-16_ohm_m2": 8.19, "resistivity_times_mean_free_path_along_worst_axis_1e-16_ohm_m2": 11.2, "spin_polarisation_of_current_percent": 69}, "ground_state": {"method": "r²SCAN", "program": "dft", "energy_above_hull_meV_per_atom": 157, "magnetic_order": "ferromagnetic"}, "notes_on_the_results": {"notes": ["The plasma frequency is 6.39 eV along a, 6.04 along c and 5.93 along b, with a root mean square of 6.12.", "The resistivity times λ is 8.19 × 10⁻¹⁶ Ω m² along a, 9.08 along c and 11.2 along b, with a harmonic mean of 9.33.", "The mean plasma frequency is 5.62 eV for the majority spin and 2.42 eV for the minority spin, which add in squares. In these sums the two spins have 0.15 and 0.47 states per eV and atom, with root-mean-square velocities of 10.3 and 2.47 × 10⁵ m/s. With one relaxation time, the current's spin polarisation is 69%, in favour of the majority spin.", "The remaining notes are on the crystal's structure and ground state.", "Another structure of this formula, one from the Materials Project in space group P4/mmm, lies 78 meV per atom below the crystal."]}, "run_times": {"this_property": ["r²SCAN single point with band energies, 3 runs (4 atoms, 4,096 k-points, spin-polarised): from 16 s (bands at 249 k-points) to 17 s (bands at 320 k-points) on 16 vCPUs (AMD EPYC), summing to 49 s.", "BoltzTraP2, band interpolation and Boltzmann transport, 2 runs (4 atoms): 24 s (9 bands, 249 irreducible k-points) and 26 s (8 bands, 639 irreducible k-points) on 4 vCPUs (AMD EPYC).", "Together these used 16 vCPU-minutes."]}}